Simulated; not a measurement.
{"formula": "Sc2FeAgC", "space_group": "P4/mmm", "property": "optical response and colour of a metal", "method": {"name": "r²SCAN", "program": "dft", "known_error": "In our tests on 21 metals, its reflectance near 633 nm missed the measured one by 4 percentage points in the median, but by 19 to 28 in copper, TiN and AuAl₂, and in an earlier test by 38 in VN."}, "notes": ["The spectrum is that of independent particles, without local fields or spin–orbit coupling. The free electrons' damping isn't calculated, but taken as 0.1 eV. The transitions between bands are smeared by 0.1 eV, and their lifetimes, which would smooth peaks and dips, are left out.", "A reflectance is a flat surface's at normal incidence, and the colour is that of its mirror reflection in daylight. They and ε are means over polarisations. The film is free-standing and has that mean ε, and the sunlight is AM1.5G. The sphere is far smaller than the wavelength, and a value for a range is a mean over photon energy. The dip is the lowest clear local minimum from 390 to 750 nm, and its place is only rough.", "r²SCAN puts the filled d bands of Ag too high, so any transitions from them begin too low, in a true metal by some tenths of an eV. These are the figures of the magnetic order that is given, and can change much with that order. The plasma energy and colour can be far off if the moments are false.", "The lowest plasmon is taken as the first energy at which ε₁ rises through zero with an ε₂ under 2, or under 5 if that zero is sharp. The strongest peak of energy loss can lie far higher. Over 8 eV ε₁ often grazes zero, so the plasmon can be many eV wide, and another zero could have counted. Its energy hasn't been tested against measurement.", "The remaining notes are on the crystal's structure and ground state.", "r²SCAN puts the magnetic metals Cr, Fe and Co too low in energy beside many of their compounds, so one that has been made can seem unstable, most of all where that element is among its competing phases.", "r²SCAN can give a metal moments that are too large, or that the real one lacks, and can choose the wrong order."], "structure": {"cell": {"a": 4.606, "c": 3.708}, "sites": [["Sc", "2e", 0, 0.5, 0.5], ["Fe", "1a", 0, 0, 0], ["Ag", "1c", 0.5, 0.5, 0], ["C", "1b", 0, 0, 0.5]], "relaxed_in": "r²SCAN", "starting_structure": "a calculated one from the Alexandria database"}, "values": {"unscreened_plasma_energy_of_free_electrons_eV": 3.08, "least_unscreened_plasma_energy_over_polarisations_eV": 2.94, "polarisation_of_plasmon_and_onset": "along c", "lowest_plasmon_eV": 8.32, "interband_onset_eV": null, "reflectance_percent": {"450 nm": 41, "550 nm": 44, "633 nm": 44, "650 nm": 44}, "permittivity_at_633_nm": {"ε1": 4.0, "ε2": 14}, "dip_in_reflectance": {"wavelength_nm": 420, "reflectance_percent": 37}, "interband_ε2": {"0.5 eV": 54, "0.75 eV": 33, "1 eV": 17, "1.25 eV": 13, "1.5 eV": 13, "2 eV": 14, "3 eV": 8.8, "5 eV": 6.4}, "colour_CIELAB": {"L*": 73, "a*": -3, "b*": 3, "C*": 4}, "sunlight_absorbed_by_an_opaque_piece_percent": 50, "daylight_through_a_10_nm_film_percent": 31, "width_of_hyperbolic_range_eV": 0.0, "absorption_of_a_small_sphere_in_water_um2_per_um3": {"400 to 700 nm": 19, "700 to 1350 nm": 8.8}, "mean_interband_ε2_from_800_to_2500_nm": 23}, "ground_state": {"method": "r²SCAN", "program": "dft", "energy_above_hull_meV_per_atom": 29, "magnetic_order": "antiferromagnetic"}, "notes_on_the_results": {"notes": ["The free electrons' plasma energy is 3.08 eV (2.9 across c and 3.4 along c). The plasmon is given for light polarised along c, where the crystal conducts best. That polarisation's ε₁ first rises through zero at 0.97 eV, but with an ε₂ of 15 that is too damped to count as a plasmon. The lowest zero that is sharp, or has little loss, is the plasmon at 8.32 eV.", "Up to 8 eV, the mean ε₂ of the transitions between bands has a local peak of 8.5 at 5.3 eV. For light polarised along c, the ε₂ of the transitions between bands is already over 1 at 0.3 eV, the lowest energy that is looked at, so no onset is given. A clear window, in which it stays under 1 just above the plasmon, is looked for only where the plasmon lies under 5 eV.", "At 633 nm, depending on the polarisation, it reflects 42% across c and 48% along c, a contrast of 5 points by the unrounded values.", "The absorption of a small sphere of it in water has no strong, clear peak between 0.5 and 5 eV, but rises to 51 μm² per μm³ by 5 eV. The sphere's plasmon needs ε₁ near −3.5 and a small ε₂.", "From 2.72 eV to 3.81 eV, ε₁ is negative for one polarisation and positive for another, and that is the widest of several such stretches. But to count as hyperbolic it has to be larger in size than ε₂ in both, and no such range is 0.05 eV wide. Within that stretch it comes nearest at 3.00 eV, where ε is 3.7 + 7.1i across c and −3.5 + 12i along c."]}, "run_times": {"this_property": ["r²SCAN single point with independent-particle optics (10 atoms, 576 k-points, 141 bands, k·p interpolation between the k-points, spin-polarised): 58 s on 16 vCPUs (AMD EPYC)."]}}